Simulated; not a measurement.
{"formula": "SrSi7N10", "space_group": "Pc", "property": "point defect", "of": {"defect": "Ni on Sr's site"}, "method": {"name": "r²SCAN supercell at one k-point, searched from several starting structures in PBEsol, corrected for its size, and set against HSE06's band edges", "program": "VASP 6.6.1, with our DFT code for the band edges and the permittivity, and pydefect 0.10.1 for the correction", "known_error": "Twenty-nine levels of Ti to Cu, nearly all in tetrahedral semiconductors, were 0.2 eV from measured ones on average, but both in gaps of over 3.5 eV were 0.8 too high; formation energies were 0.5 eV off for Schottky and Frenkel pairs, nearly all in halides, and a like calculation of neutral oxygen vacancies was 0.8 eV off."}, "notes": ["Charges from +2 to −2 were calculated, in a supercell of 72 atoms whose images lie 9.6 Å apart. There, at one mean-value k-point, away from Γ, VASP relaxed 26 defect structures with PBEsol, and then, with r²SCAN, the best at each charge that the defect held. A relaxation stops, often at its first step in the second functional, once it is predicted to gain under 4 meV more in the first or 8 meV in the second, and that gain is counted. One that runs out of steps may have up to 50 meV left. The size correction (after Kumagai and Oba) uses a static permittivity of 9 to 25 by axis.", "The remaining notes are on the crystal's structure and ground state.", "The gap in r²SCAN is typically 20 to 30% too narrow, by our tests."], "caution": "Some of these results are doubtful; see the notes after them.", "values": {"stable_charges": null, "transition_levels": null, "formation_energy_with_fermi_level_at_valence_band_top_eV": null, "formation_energy_with_fermi_level_in_mid_gap_eV": null}, "structure": {"cell": {"a": 6.835, "b": 6.729, "c": 9.61, "beta": 106.11}, "sites": [["Sr", "2a", 0.005, 0.0507, 0.0054], ["Si", "2a", 0.1015, 0.3761, 0.3556], ["Si", "2a", 0.2852, 0.3654, 0.6721], ["Si", "2a", 0.4121, 0.0258, 0.3372], ["Si", "2a", 0.467, 0.3708, 0.9773], ["Si", "2a", 0.5972, 0.0267, 0.649], ["Si", "2a", 0.6548, 0.3805, 0.2811], ["Si", "2a", 0.8419, 0.395, 0.5913], ["N", "2a", 0.0635, 0.3821, 0.532], ["N", "2a", 0.2037, 0.156, 0.3335], ["N", "2a", 0.2471, 0.416, 0.8405], ["N", "2a", 0.3827, 0.1317, 0.6879], ["N", "2a", 0.4524, 0.4619, 0.1411], ["N", "2a", 0.5043, 0.1175, 0.9931], ["N", "2a", 0.6319, 0.1298, 0.3006], ["N", "2a", 0.6644, 0.4986, 0.4406], ["N", "2a", 0.7952, 0.1659, 0.6437], ["N", "2a", 0.872, 0.422, 0.2263]], "relaxed_in": "r²SCAN", "starting_structure": "a calculated one from the Materials Project"}, "ground_state": {"method": "r²SCAN", "program": "our DFT code", "energy_above_hull_meV_per_atom": 16, "magnetic_order": "none"}, "notes_on_the_results": {"notes": ["The band edges are HSE06's, by our DFT code, 5.3 eV apart. Aligned by the mean electrostatic potential, HSE06's valence-band top lies 0.64 eV below r²SCAN's, and its conduction-band bottom 0.11 eV above r²SCAN's, whose gap is 4.57 eV with the supercell's settings. Unless it is said below, a deep level stays put while those edges move, so its depth changes by that edge's shift.", "The defect's levels aren't settled, since at a charge of −2 a run didn't finish or didn't settle.", "The study goes on without counting those runs of the defect, so none of the numbers below is settled. As the Fermi level rises through the gap, the defect's charge goes from 0 to −1, then −2. (0/−1) lies 1.59 eV above the valence-band top and 3.73 eV below the conduction-band bottom. (−1/−2) lies 4.69 eV above the valence-band top and 0.64 eV below the conduction-band bottom.", "At a charge of 0, with two unpaired electrons and 83% of the atoms' spin on one Ni, it has 4 N at 2.06 to 2.40 Å, where Sr had 6 N at 2.65 to 3.15 Å (of which 2 N are now 3.25 to 4.07 Å away), and lies 1.1 Å off the site. At a charge of −1, with one unpaired electron and 90% of the atoms' spin on one Ni, it has 3 N at 1.84 to 3.00 Å, where Sr had 6 N at 2.65 to 3.15 Å (of which 4 N are now 3.77 to 4.73 Å away), and lies 2.4 Å off the site, and one Sr atom has moved 0.8 Å towards the defect's site. At a charge of −2, it has 3 N at 1.95 to 2.30 Å and 2 Si at 2.36 Å, where Sr had 6 N at 2.65 to 3.15 Å (of which 4 N are now 3.21 to 5.30 Å away), and lies 2.0 Å off the site.", "Formation energy, not settled: 3.00 eV with the Fermi level in mid-gap (4.07 eV at the valence-band top and −0.30 eV at the conduction-band bottom), under the conditions of growth that favour the defect most, with chemical potentials, counted from the elements at 0 K, of −0.04 eV for Ni and −2.27 eV for Sr, in equilibrium with N₂ gas at 1000 K and 1 bar, solid Si₃N₄ from the Materials Project, solid Sr₂Si₅N₈ from the Materials Project and solid Ni₃Si from the Materials Project. Where the energy is below zero, the defect would form until it had moved the Fermi level. These energies put the crystal 16 meV per atom above its competing phases of other formulas, which is within the functional's error, so it is taken as level with them, which narrows the chemical potentials' range or fixes them.", "At a charge of 0 the defect can capture an electron from the conduction-band bottom, which frees 3.73 eV. Its luminescence isn't settled, since its levels aren't, so these numbers are only for information. The atoms then rearrange, by 19.7 amu^½ Å in mass-weighted distance, and give 1.62 eV to phonons, so the emission peaks at 2.11 eV. Of that relaxation, 0.31 eV is the correction for the cell's size, mostly for the ions' polarisation beyond it. The motion and its forces are only those within the cell. An atom moves by 1.5 Å or more, so that distance is too long if a like site lies nearer. By the forces that set off that motion, the phonons' mean energy is 48 meV, and so the Huang–Rhys factor is 34. That makes the band 0.66 eV wide at half its height in the cold, and 0.77 eV at 300 K. The two states' parabolas cross 0.69 eV up, which is the classical barrier to capture without light. Any error in HSE06's gap passes into these energies.", "At a charge of −2 at least one starting structure didn't settle, or rearranged the whole cell, and is left out. Where Ni has a partly filled d or f shell, its levels are less sure, since r²SCAN misplaces such a shell.", "At a charge of −1 and −2 it has moved so far that it is really an interstitial beside a vacancy. An electron that might trap itself beside it wasn't sought. Only the nearest neighbours are listed, so longer bonds may be left out."]}, "run_times": {"this_property": ["Our DFT code, r²SCAN single point (36 atoms, 24 k-points): 22 s on 4 vCPUs (AMD EPYC).", "Our DFT code, HSE06 single point with band energies (36 atoms, 12 k-points, bands at 1 k-point): 1.8 min on 16 vCPUs (AMD EPYC).", "Our DFT code, r²SCAN single point with band energies (36 atoms, 48 k-points, bands at 4 k-points): 13 s on 16 vCPUs (AMD EPYC).", "Our DFT code, r²SCAN DFPT Γ-point phonons, permittivity and Born charges with their ground state (36 atoms, 24 k-points, further k-points of its own for the field's response): 1.7 min on 16 vCPUs (AMD EPYC).", "pydefect, finite-size charge corrections, 29 runs: 2 to 5 s each on 4 vCPUs, summing to 84 s.", "Its runs, timed or not, include those on the perfect crystal, and any on an element, but not those behind its hull of competing phases."]}}